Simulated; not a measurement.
{"formula": "Hg2Cr2TaSe6", "space_group": "C2/m", "property": "band gap", "method": {"name": "HSE06, without phonons or spin–orbit coupling", "program": "dft", "known_error": "In our tests HSE06 left no gap in two magnets that are measured to have one of about 1 eV or more."}, "notes": ["The calculation keeps the crystal's symmetry, so it could miss a gap that needs orbitals or charges to order, or atoms to pair.", "The remaining notes are on the crystal's structure and ground state.", "Without a U, r²SCAN+rVV10 can turn an insulating sulfide or selenide with moments into a metal, as r²SCAN did GaV₄S₈ in our tests, though most such metals had no gap in HSE06 either.", "r²SCAN+rVV10 can give a metal moments that are too large, or that the real one lacks, and can choose the wrong order."], "caution": "The crystal's structure or ground state is in some doubt; see the notes after the results.", "values": {"band_gap_eV": 0.0}, "structure": {"cell": {"a": 6.17, "b": 10.665, "c": 8.343, "beta": 102.5}, "sites": [["Hg", "4g", 0, 0.1569, 0], ["Cr", "4h", 0, 0.3316, 0.5], ["Ta", "2c", 0, 0, 0.5], ["Se", "4i", 0.2859, 0, 0.3173], ["Se", "8j", 0.2237, 0.1693, 0.6838]], "relaxed_in": "r²SCAN+rVV10", "starting_structure": "a calculated one from the Alexandria database"}, "ground_state": {"method": "r²SCAN+rVV10", "program": "dft", "energy_above_hull_meV_per_atom": 100, "band_gap_eV": 0.0, "band_gap_with_spin_orbit_eV": 0.0, "magnetic_order": "ferromagnetic"}, "notes_on_the_results": {"notes": ["Neither spin has a gap at the Fermi level in HSE06.", "The remaining notes are on the crystal's structure and ground state.", "The crystal's strongest bonds, judged by their lengths, formed layers before its relaxation, and now form a three-dimensional network."]}, "run_times": {"this_property": ["HSE06 single point with band energies, 2 runs (11 atoms, 63 k-points, bands at 6 k-points, spin-polarised): 3.0 to 3.2 min each on 16 vCPUs (Intel Xeon).", "PBEsol+U single point, 6 runs (11 atoms, 12 k-points, spin-polarised): 15 to 21 s each on 4 vCPUs (Intel Xeon), summing to 1.8 min.", "PBEsol+U search for the lowest filling of the orbitals (11 atoms, 12 k-points, spin-polarised, light settings): 18 s on 4 vCPUs (Intel Xeon).", "Together these used 1.8 vCPU-hours."]}}